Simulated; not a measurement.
{"subject": "Diffusion of one Ir adatom on Zn(0001)", "series": ["Adatoms on Zn(0001), in which the adatom changes", "Ir adatoms on metals' close-packed faces, in which the substrate's metal changes"], "substrate": "The cell has Zn₆₄ and one adatom, in 10.38 × 10.38 Å at 60°, and is 22.8 Å high. It was cut from the hcp crystal (a = 2.594 Å in r²SCAN+rVV10, and r²SCAN+rVV10's c/a of 1.881), with close-packed rows along x, and its lowest 32 atoms are held. The clean slab was relaxed in each semilocal method, also from one random shake, which found nothing lower by over 0.02 eV. No other reconstruction was tried, whatever the real face does.", "method": {"r²SCAN+rVV10": "Plane-wave PAW in the DFT code, with a cutoff of 570 eV (the middle of a smooth one), 3 × 3 k-points centred on Γ, Gaussian smearing of 0.15 eV extrapolated to zero, and a dipole correction. Sites and saddles were run without spin, unless a test of each found a lower magnetic state. Each site and saddle is converged to 0.03 eV/Å on DFT's own forces, and each saddle's DFT curvature along its path is negative or nearly zero, unless a doubt says otherwise. Forces had an SCF tolerance of 1e-6 eV an atom, which is looser than the default. Each energy had the default, and the program's search for lower electronic states.", "PBEsol": "Converged in the same way at its own lattice constant (+0.1%), with a cutoff of 420 eV. Its points began at r²SCAN+rVV10's, and it had no search of its own for other sites or paths.", "RPBE": "Converged in the same way at its own lattice constant (+3.2%), with a cutoff of 420 eV. Its points began at r²SCAN+rVV10's, and it had no search of its own for other sites or paths.", "search": "The learned potential PET-MAD-S v1.6.0 and then PET-OMAD-S v1.0.0, corrected to this case's 19 r²SCAN+rVV10 points, proposed the structures. From 6 unlike places it found 1 site and traced 1 path between sites. Exchange with the surface's atoms isn't covered. Every energy here is DFT's, but which sites a saddle joins, and the stability of each point in other directions, rest on that corrected potential.", "left_out": "The energies have no zero-point or thermal part, and no spin–orbit coupling. The cell is neutral, and the surface has no defects but those named."}, "known_errors": ["Against 87 measured barriers on flat faces, mostly of metals, r²SCAN+rVV10's median error is 26% (0.08 eV), more often too high than too low, which misses our mark of 20%. Between cases that share an adatom or a substrate and differ by over 0.1 eV, it has the right order in 169 of 186 pairs, with a mean error of 47% of the mean difference. The measurements have errors too, and those of different laboratories sometimes differ severalfold. On the 67 that all three have, the median errors are 25% in r²SCAN+rVV10, 26% in PBEsol and 19% in RPBE.", "Against 26 measured adsorption energies of metal atoms, nearly all on metals, r²SCAN+rVV10's median error is 26% (0.53 eV; always guessing the measured median gives 15%), and it binds too strongly in 21. That misses our mark of 10%.", "A harder search from other starts, begun on another potential, was made for 24 random cases of this sort. It changed none of 31 barriers by over 0.03 eV, and 2 more had a value in only one of the searches. Rearranged structures are only met by chance, and it met one over 0.1 eV below the usual search's lowest in 1 of those cases. In one its lowest site was 1.6 eV (20%) higher.", "In 15 random cases on flat metals, two more layers with a finer k-mesh and more vacuum changed barriers by a mean of 0.01 eV (2% of their mean size) and at most 0.03 eV, and adsorption energies by a mean of 0.04 eV (1% or less of their mean size) and at most 0.14 eV. In 1 case the larger cell gave no barrier. In one more the two cells' lowest sites were unlike structures, 2.8 eV apart.", "In 11 random cases on flat metals, a wider cell changed barriers by a mean of 0.01 eV (3% of their mean size) and at most 0.07 eV, and adsorption energies by a mean of 0.04 eV (1% of their mean size) and at most 0.11 eV. In one more the two cells' lowest sites were unlike structures, 1.1 eV apart."], "meanings": "An adsorption energy is from the clean slab and the free atom, and is negative where the atom binds. A barrier for hopping is the highest saddle on the lowest route that was found from the adatom's lowest site to a copy of it, less that site's energy. A structure counts as rearranged, and not as a site, if an atom of the slab has left its place, or if the adatom lies over 2 Å below where it would touch the slab from above (by covalent radii).", "doubts": ["Some of these results are doubtful; see the notes after them."], "energies_eV": {"barrier for hopping, in the easiest direction": {"r²SCAN+rVV10": 0.78, "PBEsol": 0.669, "RPBE": 0.76}, "adsorption energy": {"r²SCAN+rVV10": -5.238, "PBEsol": -5.976, "RPBE": -4.838}, "adsorption energy in the rearranged structure": {"r²SCAN+rVV10": -7.592}}, "agreement_between_methods": ["The barrier for hopping spans 0.111 eV among these 3 methods, or 15% of their mean size.", "The adsorption energy spans 1.138 eV among these 3 methods, or 21% of their mean size.", "They agree on the sign of each energy that more than one of them gives."], "rates_per_second": {"about": "At 25, 100, 250 and 400 °C, for crossing one copy of that saddle from the site that its barrier counts from, by transition-state theory with no tunnelling or recrossing. The prefactors haven't been checked against measurements, and an error of 0.1 eV in a barrier changes a rate 49-fold at 25 °C and 5.6-fold at 400 °C.", "hopping, in the easiest direction": {"prefactor": "6.2e12, 7.8e12, 1.1e13, 1.4e13 (assumed to be kT/h, so these rates may be tenfold off or more)", "r²SCAN+rVV10": "4.1e-1, 2.3e2, 3.3e5, 2.0e7", "PBEsol": "3.1e1, 7.2e3, 3.9e6, 1.4e8", "RPBE": "8.8e-1, 4.2e2, 5.2e5, 2.9e7", "fastest_over_slowest": "75, 32, 12, 6.8"}}, "routes_in_r²SCAN+rVV10": {"barrier for hopping, in the easiest direction": "Routes of this height span the whole plane. On the corrected potential one of them has 1 move, of 2.6 Å, and advances by (2.6, 0.0) Å."}, "sites_and_saddles_in_r²SCAN+rVV10": {"lowest site": {"nearest_neighbours_A": "1 Zn at 2.26, 6 Zn at 2.63", "height_over_the_clean_slab's_outermost_atom_A": 1.26, "most_displaced_atom_of_the_slab": "Zn, by 1.00 Å, with its neighbours 1 Ir at 2.26, 2 Zn at 2.37, 1 Zn at 2.38 Å", "adatom's_Bader_charge_e": -0.92, "adatom's_Hirshfeld_moment_muB": 0.0, "change_in_the_work_function_eV": 0.11, "atoms_around_the_adatom_A": "Ir 0.00 0.00 0.00; Zn 0.01 0.00 -2.26; Zn -2.55 0.00 -0.63; Zn -1.28 -2.21 -0.63; Zn -1.27 2.21 -0.63; Zn 1.28 -2.21 -0.63; Zn 1.28 2.21 -0.63; Zn 2.56 0.00 -0.63"}, "saddle of the hop": {"energy_over_the_lowest_site_eV": 0.78, "place": "a bridge", "nearest_neighbours_A": "2 Zn at 2.35, 1 Zn at 2.49, 1 Zn at 2.51", "height_over_the_clean_slab's_outermost_atom_A": 1.6, "most_displaced_atom_of_the_slab": "Zn, by 0.47 Å", "adatom's_Bader_charge_e": -0.78, "adatom's_Hirshfeld_moment_muB": 0.0, "change_in_the_work_function_eV": 0.07, "adatom's_rough_share_of_the_motion_along_the_path": 0.37, "atoms_around_the_adatom_A": "Ir 0.00 0.00 0.00; Zn -1.53 -0.01 -1.79; Zn 1.53 -0.01 -1.79; Zn 0.00 2.22 -1.14; Zn 0.00 -2.21 -1.21; Zn -2.63 2.27 -1.63; Zn 2.63 2.27 -1.64; Zn 2.64 -2.31 -1.65; Zn -2.64 -2.31 -1.65; Zn 0.00 0.72 -4.04"}, "rearranged structure": {"energy_over_the_lowest_site_eV": -2.355, "nearest_neighbours_A": "1 Zn at 2.40, 6 Zn at 2.60, 3 Zn at 2.63", "height_over_the_clean_slab's_outermost_atom_A": -0.23, "most_displaced_atom_of_the_slab": "Zn, by 3.40 Å, with its neighbours 1 Ir at 2.40 Å", "adatom's_Bader_charge_e": -1.15, "adatom's_Hirshfeld_moment_muB": 0.1, "cell's_moment_muB": 0.38, "change_in_the_work_function_eV": 0.03, "atoms_around_the_adatom_A": "Ir 0.00 0.00 0.00; Zn -0.01 -0.03 2.40; Zn 1.29 2.25 0.24; Zn -1.29 2.25 0.24; Zn -2.59 -0.01 0.23; Zn 2.59 -0.01 0.24; Zn -1.30 -2.24 0.23; Zn 1.30 -2.24 0.23; Zn -1.32 0.76 -2.14; Zn 1.32 0.76 -2.14; Zn 0.00 -1.53 -2.14; Zn 0.00 2.98 -2.26; Zn -2.59 -1.49 -2.26; Zn 2.59 -1.49 -2.26"}}, "clean_surface": {"work_function_eV": {"r²SCAN+rVV10": 3.97, "PBEsol": 3.94, "RPBE": 3.68}, "top_layer's_d_band_centre_from_the_Fermi_level_eV": {"r²SCAN+rVV10": {"Zn": -7.55}}}, "free_atom": {"moment_muB": {"r²SCAN+rVV10": 3.0, "PBEsol": 3.0, "RPBE": 3.0}}, "notes_on_the_results": {"doubts": ["The search met a structure in which the atom has gone beneath the surface, or displaced or reacted with its atoms, and which is 2.35 eV lower in r²SCAN+rVV10. So any barriers are those of a metastable adatom, and the barrier to that structure, which wasn't calculated, may be lower.", "At the lowest site one of the slab's atoms has moved by 1.0 Å, so the adatom is partly embedded or the surface has buckled under it."]}, "run_times": ["r²SCAN+rVV10 relaxation of a bulk metal in the DFT code (2 atoms): 10 s on 8 vCPUs (AMD EPYC).", "r²SCAN+rVV10 relaxation of a clean slab (64 atoms): 138 s on 16 vCPUs (AMD EPYC).", "search for sites and paths on the learned potential PET-MAD-S v1.6.0 (65 atoms): 236 s on 8 vCPUs (AMD EPYC).", "r²SCAN+rVV10 single points that steer the search in the DFT code, 5 runs (65 atoms): 16 to 18 s each on one H100.", "search for sites and paths on the learned potential PET-OMAD-S v1.0.0, corrected to the DFT points so far, 3 runs (65 atoms): 82 to 216 s each on 8 vCPUs (AMD EPYC, Intel Xeon).", "r²SCAN+rVV10 points that settle a minimum, and its search for lower states, in the DFT code, 2 runs (65 atoms): 28 to 69 s each on one H100.", "r²SCAN+rVV10 points that settle a saddle, and its search for lower states, in the DFT code (65 atoms): 37 s on one H100.", "r²SCAN+rVV10 single point of a clean slab, with the search for lower states, in the DFT code (64 atoms): 18 s on one H100.", "r²SCAN+rVV10 states of a free atom in the DFT code (1 atoms): 242 s on 8 vCPUs (AMD EPYC).", "PBEsol relaxation of a bulk metal in the DFT code (2 atoms): 8 s on 8 vCPUs (AMD EPYC).", "PBEsol relaxation of a clean slab, 2 runs (64 atoms): 14 to 156 s each on 16 vCPUs (AMD EPYC).", "PBEsol single point of a clean slab, with the search for lower states, in the DFT code (64 atoms): 84 s on 16 vCPUs (AMD EPYC).", "PBEsol states of a free atom in the DFT code (1 atoms): 30 s on 8 vCPUs (AMD EPYC).", "PBEsol points that settle a minimum, and its search for lower states, in the DFT code (65 atoms): 23 s on one H100.", "PBEsol points that settle a saddle, and its search for lower states, in the DFT code (65 atoms): 26 s on one H100.", "RPBE relaxation of a bulk metal in the DFT code (2 atoms): 8 s on 8 vCPUs (AMD EPYC).", "RPBE relaxation of a clean slab, 2 runs (64 atoms): 20 to 102 s each on 16 vCPUs (AMD EPYC, Intel Xeon).", "RPBE single point of a clean slab, with the search for lower states, in the DFT code (64 atoms): 134 s on 16 vCPUs (Intel Xeon).", "RPBE states of a free atom in the DFT code (1 atoms): 49 s on 8 vCPUs (AMD EPYC).", "RPBE points that settle a minimum, and its search for lower states, in the DFT code (65 atoms): 29 s on one H100.", "RPBE points that settle a saddle, and its search for lower states, in the DFT code (65 atoms): 41 s on one H100."]}